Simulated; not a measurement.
{"formula": "DyRhIn5", "space_group": "P4/mmm", "property": "plasma frequency and Fermi velocity", "method": {"name": "r²SCAN", "program": "Our DFT code and BoltzTraP2 26.3.1", "known_error": "In our tests on 28 metals, its plasma frequencies missed the measured ones by 13% in the median and were mostly too high, most of all in the magnets Fe and FeSn, at 1.7 and 2.6 times the measured."}, "notes": ["BoltzTraP2 interpolated the bands from 320 irreducible k-points. The sums over the Fermi surface are at 300 K, without spin–orbit coupling. The plasma frequency is Drude's, unscreened. All electrons are taken to have one mean free path λ, which isn't calculated. Correlations that make electrons heavier are left out.", "The remaining notes are on the crystal's structure and ground state.", "Dy is calculated as trivalent, with its 4f electrons held in the core, so their moment and levels are left out. Its PAW file is pslibrary's, regenerated with an added f projector that was set by agreement with VASP."], "values": {"plasma_frequency_eV": 4.92, "rms_fermi_velocity_1e5_m_per_s": 8.34, "resistivity_times_mean_free_path_1e-16_ohm_m2": 18.1, "lowest_plasma_frequency_eV": 4.09, "highest_plasma_frequency_eV": 5.29, "resistivity_times_mean_free_path_along_best_axis_1e-16_ohm_m2": 16.0, "resistivity_times_mean_free_path_along_worst_axis_1e-16_ohm_m2": 24.8}, "structure": {"cell": {"a": 4.623, "c": 7.429}, "sites": [["Dy", "1a", 0, 0, 0], ["Rh", "1b", 0, 0, 0.5], ["In", "1c", 0.5, 0.5, 0], ["In", "4i", 0, 0.5, 0.301]], "relaxed_in": "r²SCAN", "starting_structure": "a calculated one from the Materials Project"}, "ground_state": {"method": "r²SCAN", "program": "our DFT code", "energy_above_hull_meV_per_atom": 0, "magnetic_order_without_4f_moments": "none"}, "notes_on_the_results": {"notes": ["The plasma frequency is 5.29 eV in the ab plane and 4.09 along c, with a root mean square of 4.92. On their own k-mesh, these sums have 0.30 states per eV and atom at the Fermi level.", "The resistivity times λ is 16.0 × 10⁻¹⁶ Ω m² in the ab plane and 24.8 along c, with a harmonic mean of 18.1."]}, "run_times": {"this_property": ["Our DFT code, r²SCAN single point with band energies, 2 runs (7 atoms, 294 k-points): 13 s (bands at 60 k-points) and 19 s (bands at 129 k-points) on 4 vCPUs (AMD EPYC).", "Our DFT code, r²SCAN single point with band energies, 3 runs (7 atoms, 294 k-points, bands at 320 k-points): 10 to 14 s each on 16 vCPUs (AMD EPYC), summing to 35 s.", "BoltzTraP2, band interpolation and Boltzmann transport, 3 runs (7 atoms, 5 bands): from 6 s (60 irreducible k-points) to 6 s (320 irreducible k-points) on 4 vCPUs (AMD EPYC), summing to 18 s.", "Together these used 13 vCPU-minutes."]}}